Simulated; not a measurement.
{"material": "amorphous SiO₂/largely crystalline HfO₂ with an oxide layer of 50% Ta and 50% Zr, at 10.9×10¹⁴ cations/cm²", "family": "thinner and thicker dipole layers between amorphous silica and largely crystalline hafnia", "design": {"dopant": "Ta", "codopant": "Zr", "share": 50, "cations": 12}, "added_cations_1e14_per_cm2": {"Ta": 5.44, "Zr": 5.44}, "method": "Learned potentials made this structure. NEP89 quenched the two films, and PET-MAD relaxed them, and then, with every mass set to 25 u, melted the middle of the stack at 5000 K, held it at 3200 K for 4.5 ps, cooled it to 1400 K in 9 ps and then to 100 K, and relaxed it. r²SCAN at 500 eV (PAW, Γ point, dipole correction) then relaxed it for up to 12 steps, towards 0.12 eV/Å. Atoms tagged 0 stayed where the potentials put them, and those tagged 2 moved as one body. The undoped stacks' and crystalline oxides' values were calculated beforehand in the DFT code, with the same PAW files. A threshold shift is the vacuum step of a blank, which is the same stack with a layer of HfO₂, less this stack's. The blank's layer has as many cations as this one. What HSE06 adds to the blank is taken from a blank with eight. No cell was tested for whether bonds still join the silica to the hafnia.", "check_against_measurements": "At this dose the method failed its check. With La, Al and Y, mean shifts from the blank were 0.37 V off, where predicting no shift gives 0.29, though the three came out in the measured order. From the stack with no layer, which wasn't the check's zero, they were 0.20 V off. The measured values were interpolated or scaled from other doses, and the other elements and quantities are unchecked at this one. Measured with Ta alone, in other stacks: about +0.1 V from a cap of unknown dose (Sato et al., VLSI Symposium 2008). No measured shift was compared for Zr.", "limits": "There is no silicon channel, gate metal or fixed charge, and the layer was put at the interface by hand. The potentials have no explicit long-range electrostatics. PET-MAD's energies favour large dipoles more than r²SCAN's do, so it probably exaggerates differences between layers. The slab's free faces can set its gap. The melt's height is fixed by an assumed volume for each oxide, which the added thickness mostly repeats.", "note": "This is one small glass. Its step scatters from glass to glass by 0.6 to 1.2 V, depending on the layer, so only the mean of many is a prediction. A state's shares are as the DFT code divides it among the atoms, and another division would give other shares.", "zero_of_the_shifts": "The blank only adds HfO₂ to HfO₂, which should shift nothing, yet its vacuum step lies 0.41 ± 0.05 V from that of the stack with no layer, for an unknown cause. So the zero of these shifts is unsure by about that much, and those from the blank were mostly more negative than the measured ones. This layer's mean shift is negative from the blank and positive from the stack with no layer, so the calculation doesn't show which way it moves a threshold.", "threshold_shift_of_all_cells_V": {"mean": -0.177, "standard_error": 0.065, "cells": 128, "mean_from_the_stack_with_no_layer": 0.232}, "r2SCAN": {"vacuum_step_hafnia_less_silica_eV": -2.845, "slab_gap_eV": 3.516, "highest_filled_state_shares": {"Si": 0.01, "O": 0.96, "Hf": 0.0, "Ta": 0.0, "Zr": 0.02}, "lowest_empty_state_shares": {"Si": 0.0, "O": 0.38, "Hf": 0.43, "Ta": 0.06, "Zr": 0.13}, "threshold_shift_V": 0.262, "largest_force_left_eV_per_angstrom": 0.115, "dopants": {"Ta": {"effective_coordination_number": 4.74, "oxygen_bond_angstrom": 1.924, "share_of_its_oxygens_on_Si": 0.15, "share_of_its_oxygens_on_Hf": 0.48}, "Zr": {"effective_coordination_number": 4.64, "oxygen_bond_angstrom": 2.037, "share_of_its_oxygens_on_Si": 0.37, "share_of_its_oxygens_on_Hf": 0.3}}, "Si_O_Si_bridges": 40, "oxygens_on_one_Si": 16, "O_O_bonds": 0}, "structure_from_the_learned_potentials": {"cell_angstrom": [10.5, 10.5, 31.0], "elements": "Si O O O O O Si O O O O O Si Si O Si O O O Si O O O Si O Si Si Si O O Si Si O Si Si Si O O O Si Si O Si O O Si O O O O O Si O Si O O O O Si O Si O Si O O O O O O O O O O O O O O O Hf Hf O O O O O Hf Hf Hf Hf O O O O O O O Hf O Hf Hf O Hf O Hf Hf O O O O O Hf O O O O O O Hf O O O Hf O O Hf Hf O Hf O O Hf O Hf Hf O Hf O O O O O O Hf Hf O Ta Zr Ta O O O O O O O O O Ta O Zr O Zr Ta O Zr O O O O Ta Zr O O O O Zr O O O O Ta O O", "tags": "110111110011111110000100100001110110001000001000001010101010001011100111111222121221212111212211212222212221112112122112121111122212212211122211111111111111111111111111111111111111111", "positions_angstrom": [[9.743, 2.667, 11.376], [6.162, 7.829, 17.427], [5.498, 1.942, 7.764], [3.128, 6.383, 13.086], [8.444, 1.257, 14.485], [3.5, 8.203, 9.749], [2.569, 6.94, 9.349], [3.931, 3.26, 17.112], [8.62, 5.064, 6.664], [3.021, 6.167, 7.97], [10.462, 8.278, 18.054], [8.217, 2.112, 11.523], [4.822, 8.728, 10.527], [5.556, 0.612, 16.185], [2.59, 5.875, 10.533], [4.081, 7.654, 13.36], [7.016, 4.437, 11.174], [2.45, 4.68, 5.761], [6.457, 4.384, 7.993], [3.416, 8.642, 6.225], [3.221, 0.674, 7.404], [8.273, 5.777, 9.22], [1.993, 8.897, 7.021], [6.089, 3.212, 6.942], [6.104, 5.034, 15.891], [8.752, 9.887, 7.286], [2.376, 6.126, 6.455], [6.188, 8.374, 7.776], [5.011, 3.895, 5.938], [3.648, 1.73, 9.841], [8.352, 5.27, 10.756], [4.292, 1.292, 11.259], [9.232, 0.253, 5.987], [6.902, 2.994, 11.916], [7.513, 2.522, 14.854], [0.744, 7.982, 7.548], [3.233, 3.182, 7.757], [9.786, 8.64, 7.459], [1.076, 7.55, 9.072], [7.53, 5.58, 7.78], [8.826, 3.444, 6.565], [0.48, 1.343, 7.604], [0.002, 1.269, 6.044], [3.533, 9.895, 5.195], [8.509, 6.584, 11.698], [3.462, 3.5, 6.157], [7.404, 2.807, 6.094], [4.726, 8.61, 7.158], [8.807, 0.345, 8.605], [3.287, 2.171, 5.25], [3.172, 8.829, 14.051], [3.953, 1.818, 8.306], [9.614, 4.265, 11.069], [2.821, 0.724, 5.798], [1.643, 4.334, 12.362], [9.991, 2.781, 5.638], [5.609, 2.201, 11.462], [9.069, 2.975, 8.107], [1.993, 5.858, 12.045], [6.768, 6.92, 7.358], [9.789, 1.638, 8.664], [0.836, 6.633, 6.617], [2.762, 9.908, 18.503], [7.237, 9.408, 7.112], [4.765, 10.27, 10.972], [10.402, 1.908, 10.11], [0.063, 2.129, 12.671], [3.229, 7.18, 5.544], [1.272, 0.677, 5.284], [4.899, 7.966, 11.969], [8.096, 5.374, 19.377], [6.029, 8.508, 9.417], [0.616, 8.523, 21.651], [8.707, 5.414, 22.131], [8.693, 1.367, 22.127], [10.111, 5.367, 25.756], [2.054, 5.373, 25.795], [7.622, 3.625, 23.987], [2.033, 7.046, 21.196], [0.906, 0.117, 25.376], [3.706, 3.807, 14.279], [10.148, 3.616, 23.799], [2.055, 8.866, 25.795], [3.687, 5.697, 22.127], [4.855, 5.379, 25.737], [10.148, 0.078, 21.47], [3.486, 8.872, 24.261], [0.892, 3.637, 21.851], [9.499, 7.248, 21.544], [3.467, 8.591, 22.053], [4.857, 1.878, 25.739], [10.088, 0.527, 19.456], [10.148, 7.119, 23.799], [4.897, 7.124, 23.779], [1.012, 5.561, 22.156], [7.092, 2.891, 18.917], [8.739, 5.374, 24.283], [6.242, 2.025, 15.757], [8.738, 1.875, 24.283], [0.906, 7.119, 25.378], [7.624, 7.126, 23.988], [6.147, 0.127, 25.371], [4.856, 8.876, 25.735], [3.102, 0.112, 21.256], [0.907, 3.618, 25.378], [2.368, 0.119, 23.977], [4.896, 3.622, 23.782], [5.379, 5.268, 18.385], [3.009, 6.294, 19.526], [3.512, 0.692, 19.222], [6.148, 3.626, 25.37], [0.21, 6.483, 20.064], [7.28, 0.184, 19.963], [7.296, 5.376, 25.8], [3.639, 1.96, 22.227], [2.37, 3.622, 23.98], [10.111, 8.875, 25.755], [7.057, 8.908, 18.944], [1.459, 3.024, 18.447], [2.058, 1.868, 25.795], [6.339, 8.719, 22.134], [6.148, 7.126, 25.368], [6.343, 2.522, 21.337], [6.209, 9.861, 15.42], [5.267, 7.15, 21.691], [4.417, 7.053, 18.155], [1.291, 1.196, 21.612], [3.487, 1.871, 24.263], [7.298, 1.878, 25.805], [7.62, 0.128, 23.989], [4.513, 3.712, 21.63], [7.296, 8.878, 25.801], [3.486, 5.374, 24.263], [6.871, 0.103, 21.97], [2.367, 7.122, 23.976], [8.738, 8.877, 24.282], [8.745, 9.134, 22.158], [9.819, 1.457, 17.116], [2.51, 3.847, 20.746], [4.895, 0.125, 23.782], [10.116, 1.868, 25.752], [10.146, 0.115, 23.796], [7.745, 4.112, 20.844], [7.245, 4.61, 17.598], [3.244, 1.564, 12.414], [9.78, 6.561, 18.349], [6.721, 7.962, 15.449], [10.239, 2.477, 18.669], [8.46, 7.859, 19.824], [3.504, 8.851, 17.505], [0.58, 5.766, 17.312], [9.878, 3.303, 20.538], [6.932, 3.222, 13.517], [3.322, 5.842, 16.807], [4.537, 3.08, 19.653], [8.195, 7.922, 14.222], [6.074, 5.216, 21.396], [9.612, 7.355, 13.025], [10.008, 9.247, 12.833], [2.448, 10.002, 15.474], [3.976, 0.65, 15.875], [10.104, 0.398, 13.867], [4.317, 4.54, 15.845], [0.954, 3.526, 15.146], [2.075, 2.819, 13.53], [0.759, 6.89, 12.125], [8.273, 3.656, 15.738], [10.054, 6.081, 14.359], [9.411, 3.942, 17.884], [10.045, 10.053, 17.378], [10.122, 4.705, 15.791], [0.05, 9.696, 15.588], [5.167, 7.229, 14.49], [5.805, 0.501, 17.834], [8.405, 6.26, 16.966], [3.093, 4.249, 18.7], [5.337, 7.92, 19.813], [8.241, 9.532, 17.431], [2.284, 9.197, 19.884], [5.106, 0.346, 20.952], [5.714, 1.561, 19.455], [1.604, 10.443, 17.498], [1.538, 0.88, 14.402]]}, "structure_after_r2SCAN": {"cell_angstrom": [10.5, 10.5, 31.0], "elements": "Si O O O O O Si O O O O O Si Si O Si O O O Si O O O Si O Si Si Si O O Si Si O Si Si Si O O O Si Si O Si O O Si O O O O O Si O Si O O O O Si O Si O Si O O O O O O O O O O O O O O O Hf Hf O O O O O Hf Hf Hf Hf O O O O O O O Hf O Hf Hf O Hf O Hf Hf O O O O O Hf O O O O O O Hf O O O Hf O O Hf Hf O Hf O O Hf O Hf Hf O Hf O O O O O O Hf Hf O Ta Zr Ta O O O O O O O O O Ta O Zr O Zr Ta O Zr O O O O Ta Zr O O O O Zr O O O O Ta O O", "tags": "110111110011111110000100100001110110001000001000001010101010001011100111111222121221212111212211212222212221112112122112121111122212212211122211111111111111111111111111111111111111111", "positions_angstrom": [[9.814, 2.587, 11.378], [6.346, 7.551, 17.442], [5.498, 1.942, 7.764], [3.343, 6.192, 13.02], [8.55, 1.039, 14.447], [3.524, 8.126, 9.818], [2.568, 6.904, 9.355], [4.11, 2.984, 17.127], [8.62, 5.064, 6.664], [3.021, 6.167, 7.97], [10.633, 8.016, 18.02], [8.29, 2.031, 11.516], [4.875, 8.657, 10.532], [5.693, 0.367, 16.199], [2.594, 5.778, 10.488], [4.273, 7.468, 13.339], [7.088, 4.366, 11.247], [2.45, 4.68, 5.761], [6.457, 4.384, 7.993], [3.416, 8.642, 6.225], [3.221, 0.674, 7.404], [8.273, 5.727, 9.242], [1.993, 8.897, 7.021], [6.089, 3.212, 6.942], [6.264, 4.787, 15.899], [8.752, 9.887, 7.286], [2.376, 6.126, 6.455], [6.188, 8.374, 7.776], [5.011, 3.895, 5.938], [3.677, 1.682, 9.845], [8.408, 5.185, 10.758], [4.365, 1.219, 11.23], [9.232, 0.253, 5.987], [6.971, 2.891, 11.924], [7.624, 2.297, 14.839], [0.744, 7.982, 7.548], [3.233, 3.182, 7.757], [9.786, 8.64, 7.459], [1.09, 7.546, 9.078], [7.53, 5.58, 7.78], [8.826, 3.444, 6.565], [0.48, 1.343, 7.604], [0.002, 1.269, 6.044], [3.533, 9.895, 5.195], [8.615, 6.493, 11.717], [3.462, 3.5, 6.157], [7.404, 2.807, 6.094], [4.726, 8.61, 7.158], [8.807, 0.345, 8.605], [3.287, 2.171, 5.25], [3.344, 8.607, 14.071], [3.953, 1.818, 8.306], [9.677, 4.189, 11.083], [2.821, 0.724, 5.798], [1.766, 4.199, 12.363], [9.991, 2.781, 5.638], [5.678, 2.132, 11.421], [9.069, 2.975, 8.107], [2.141, 5.714, 12.036], [6.768, 6.92, 7.358], [9.789, 1.638, 8.664], [0.836, 6.633, 6.617], [2.921, 9.584, 18.498], [7.237, 9.408, 7.112], [4.822, 10.198, 10.968], [10.458, 1.864, 10.094], [0.139, 2.011, 12.662], [3.229, 7.18, 5.544], [1.272, 0.677, 5.284], [5.046, 7.888, 11.962], [8.274, 5.093, 19.391], [6.06, 8.465, 9.413], [0.768, 8.282, 21.663], [8.892, 5.148, 22.142], [8.856, 1.117, 22.138], [10.287, 5.107, 25.763], [2.23, 5.113, 25.802], [7.798, 3.365, 23.994], [2.218, 6.834, 21.17], [1.082, -0.142, 25.383], [3.809, 3.611, 14.298], [10.324, 3.357, 23.806], [2.231, 8.607, 25.803], [3.854, 5.434, 22.147], [5.032, 5.119, 25.744], [10.297, -0.186, 21.456], [3.662, 8.612, 24.268], [1.058, 3.427, 21.856], [9.684, 6.986, 21.549], [3.634, 8.332, 22.057], [5.033, 1.618, 25.746], [10.238, 0.266, 19.438], [10.324, 6.859, 23.806], [5.073, 6.864, 23.786], [1.17, 5.344, 22.147], [7.254, 2.611, 18.942], [8.915, 5.115, 24.29], [6.382, 1.784, 15.777], [8.915, 1.615, 24.29], [1.082, 6.86, 25.385], [7.8, 6.867, 23.995], [6.323, -0.133, 25.378], [5.032, 8.616, 25.742], [3.263, -0.155, 21.232], [1.084, 3.359, 25.385], [2.544, -0.141, 23.985], [5.072, 3.362, 23.79], [5.57, 4.985, 18.401], [3.219, 6.019, 19.556], [3.644, 0.382, 19.226], [6.325, 3.366, 25.378], [0.394, 6.257, 20.057], [7.441, -0.106, 19.998], [7.472, 5.117, 25.807], [3.794, 1.702, 22.236], [2.547, 3.362, 23.988], [10.287, 8.615, 25.762], [7.233, 8.641, 18.946], [1.612, 2.777, 18.432], [2.234, 1.608, 25.802], [6.488, 8.438, 22.187], [6.325, 6.867, 25.375], [6.5, 2.27, 21.358], [6.337, 9.613, 15.444], [5.435, 6.872, 21.694], [4.61, 6.776, 18.18], [1.462, 0.883, 21.593], [3.664, 1.612, 24.271], [7.475, 1.618, 25.812], [7.796, -0.132, 23.996], [4.681, 3.44, 21.632], [7.472, 8.618, 25.808], [3.663, 5.114, 24.27], [7.014, -0.183, 21.997], [2.544, 6.862, 23.983], [8.914, 8.618, 24.289], [8.896, 8.873, 22.168], [10.008, 1.189, 17.091], [2.674, 3.591, 20.753], [5.071, -0.135, 23.789], [10.292, 1.609, 25.759], [10.323, -0.145, 23.803], [7.924, 3.846, 20.86], [7.405, 4.34, 17.603], [3.343, 1.439, 12.42], [9.946, 6.319, 18.351], [6.899, 7.728, 15.467], [10.396, 2.211, 18.656], [8.635, 7.592, 19.824], [3.712, 8.556, 17.523], [0.722, 5.481, 17.319], [10.069, 3.052, 20.542], [6.987, 3.017, 13.54], [3.483, 5.543, 16.863], [4.688, 2.786, 19.663], [8.433, 7.806, 14.323], [6.253, 4.948, 21.412], [9.75, 7.198, 13.031], [10.129, 9.095, 12.774], [2.577, 9.813, 15.425], [4.111, 0.42, 15.904], [10.228, 0.229, 13.814], [4.483, 4.276, 15.862], [1.055, 3.277, 15.165], [2.166, 2.663, 13.514], [0.93, 6.773, 12.223], [8.41, 3.411, 15.723], [10.137, 5.837, 14.324], [9.534, 3.64, 17.88], [10.2, 9.793, 17.328], [10.233, 4.492, 15.766], [0.195, 9.478, 15.537], [5.38, 7.008, 14.436], [5.963, 0.249, 17.846], [8.575, 5.98, 16.978], [3.246, 3.969, 18.692], [5.532, 7.656, 19.83], [8.4, 9.261, 17.417], [2.453, 8.86, 19.878], [5.266, 0.095, 20.972], [5.884, 1.293, 19.472], [1.769, 10.122, 17.482], [1.666, 0.675, 14.338]]}, "run_times": ["melt and quench of 2 cells with the learned potential PET-MAD, 64 runs (183 atoms): 2,191 to 5,471 s each on 4 vCPUs (AMD EPYC, Intel Xeon).", "r²SCAN relaxation, 128 runs (183 atoms): 156 to 1,100 s each on 16 vCPUs (AMD EPYC, Intel Xeon).", "HSE06 single point, 4 runs (183 atoms): 549 to 808 s each on 16 vCPUs (AMD EPYC)."]}